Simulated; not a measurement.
{"formula": "MnMoF6", "space_group": "P-1", "property": "magnetic ordering temperature, exchange couplings and magnons", "method": {"name": "r²SCAN+U (U = 1.7 eV on Mn and 2.7 eV on Mo) fit to collinear orders' energies, with a classical Monte Carlo", "program": "The DFT code and UppASD 6.0.2", "known_error": "On oxides and fluorides with a U it was mostly too low, and came within a quarter of the measured ordering temperature for 7 of 9 in our first test but only 1 of 11 in a second, where it gave 0.1 to 2 times the measured one, and it was far too high for a ferromagnetic iodide."}, "notes": ["These values belong to the calculated collinear order, which may well not be the real one, and another order would have others.", "The couplings are from the energies of collinear orders, with the relaxed crystal held. 12 runs were made, in cells of up to 32 atoms. The k-meshes have 27 to 48 points.", "The magnons are from linear spin-wave theory without anisotropy.", "The Curie–Weiss temperature is much rougher than an ordering temperature, and can have the wrong sign where couplings compete.", "A coupling's neighbours are the number of such pairs that an atom of its first site has, on average.", "With a U the couplings and magnons may still be too strong. Classical spins order too low, which can hide that in the temperature.", "The remaining notes are on the crystal's structure and ground state.", "The gap in r²SCAN+U may be too narrow, but a U on Mo or W can also open a gap in a crystal that is really a metal.", "r²SCAN+U can choose the wrong magnetic order, or give one to a crystal that really has none.", "With a U, an order of the d orbitals can distort a crystal far more than it really does."], "caution": "The crystal's structure or ground state is in some doubt; see the notes after the results.", "structure": {"cell": {"a": 5.189, "b": 5.231, "c": 5.658, "alpha": 62.96, "beta": 62.72, "gamma": 60.74}, "sites": [["Mn", "1a", 0, 0, 0], ["Mo", "1h", 0.5, 0.5, 0.5], ["F", "2i", 0.1377, 0.7321, 0.7412], ["F", "2i", 0.2565, 0.614, 0.2659], ["F", "2i", 0.3822, 0.1266, 0.7461]], "relaxed_in": "r²SCAN+U (U = 1.7 eV on Mn and 2.7 eV on Mo)", "starting_structure": "a calculated one from the Open Quantum Materials Database"}, "values": {"neel_temperature_K": 37, "mean_field_temperature_K": 58, "curie_weiss_temperature_K": -23, "model_keeps_the_order": true, "magnon_bandwidth_meV": 16, "fastest_magnon_speed_km_per_s": 2.8, "slowest_magnon_speed_km_per_s": 1.3, "mean_spins_with_what_they_induce_μB": {"Mn": 5.0, "Mo": 2.0}, "chief_couplings": [{"pair": "Mn–Mo", "distance_Å": 3.84, "neighbours": 2, "spins": "opposed", "J_meV": -4.86}, {"pair": "Mn–Mo", "distance_Å": 3.87, "neighbours": 2, "spins": "parallel", "J_meV": 1.62}, {"pair": "Mn–Mo", "distance_Å": 3.87, "neighbours": 2, "spins": "opposed", "J_meV": -1.09}, {"pair": "Mo–Mo", "distance_Å": 5.19, "neighbours": 2, "spins": "parallel", "J_meV": 0.06}, {"pair": "Mo–Mo", "distance_Å": 5.23, "neighbours": 2, "spins": "opposed", "J_meV": 0.12}]}, "ground_state": {"method": "r²SCAN+U", "program": "dft", "energy_above_hull_meV_per_atom": 0, "magnetic_order": "antiferromagnetic", "kind_of_order_is_decided_in_this_method": false}, "notes_on_the_results": {"notes": ["They are fitted to E = −Σ J e·e over pairs of unit vectors, so a positive J favours parallel spins. There are 7 couplings, out to 5.2 Å, which take in those of longer bonds. Of the couplings, 2 are too small to tell from none, and taken as none. The fit misses the energies by 0.03 meV per spin, where those energies span 15 meV per spin.", "All of one atom's couplings add up to: Mn +15.1, Mo +15.0 meV. In such a sum each counts as positive where it favours this order. In the model, parallel spins lie 12 meV per spin above this order, with the structure held.", "In the model this order is stable against every small turn, so no spiral, canting or other order lies lower.", "With the same couplings, quantum spins that all had one S would have mean-field and Curie–Weiss temperatures (S + 1)/S times as large as these classical ones. But the model's moments differ in size, and if the real spins do too, no such factor holds.", "The remaining notes are on the crystal's structure and ground state.", "The crystal's relaxation began in space group Fm-3m with 8 atoms in the primitive cell, and didn't keep that symmetry.", "The magnetic order is undecided, since the order that was lowest in rougher runs has no final run on this structure.", "The pattern of the opposed spins is in doubt, since the order that was lowest in rougher runs seems to lack a change of structure by which the ground state gained."]}, "run_times": {"this_property": ["r²SCAN+U single point, 12 runs (spin-polarised): from 9 s (16 atoms, 48 k-points) to 22 s (32 atoms, 3×3×3 k-mesh) on 16 vCPUs, summing to 3.2 min.", "UppASD, classical Heisenberg Monte Carlo temperature scan with the model's ground state and spin waves (4 spins and 16 couplings per cell, supercells of some thousands of spins): 19 s on 16 vCPUs (AMD EPYC).", "Together these used 57 vCPU-minutes."]}}